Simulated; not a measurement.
{"formula": "Rb2LiGeBr5", "space_group": "Cmc2_1", "property": "relaxed structure and formation energy", "method": {"name": "r²SCAN+rVV10", "program": "dft"}, "notes": ["A learned potential took the relaxation's first steps, and DFT finished it. No distortion of lower symmetry was looked for, except any that an order of spins or orbitals brings, so the crystal may be unstable against one.", "The hull is built from a list of measured and predicted phases of these elements, in the same method. Most of those were relaxed by a learned potential and then loosely by DFT, which in a few left the potential's cell as it was.", "A label such as Rb1 counts that element's sites, in the structure's order.", "The formation energy is relative to bcc Rb, bcc Li, diamond Ge and solid Br₂.", "Our list of phases has no other structure of this formula, so none was compared.", "The gap of a halide in r²SCAN+rVV10 is typically 25 to 35% too narrow, by our tests."], "structure": {"cell": {"a": 4.297, "b": 19.478, "c": 13.543}, "sites": [["Rb", "4a", 0, 0.1026, 0], ["Rb", "4a", 0, 0.1283, 0.3843], ["Li", "4a", 0, 0.4362, 0.2302], ["Ge", "4a", 0, 0.2133, 0.6672], ["Br", "4a", 0, 0.0588, 0.634], ["Br", "4a", 0, 0.2775, 0.0301], ["Br", "4a", 0, 0.3071, 0.3076], ["Br", "4a", 0, 0.3461, 0.6878], ["Br", "4a", 0, 0.4994, 0.3853]], "relaxed_in": "r²SCAN+rVV10", "before_relaxation": {"source": "a calculated one from the Alexandria database", "space_group": "Cmc2_1", "cell": {"a": 4.375, "b": 19.923, "c": 14.207}, "sites": [["Rb", "4a", 0, 0.0989, 0], ["Rb", "4a", 0, 0.1257, 0.373], ["Li", "4a", 0, 0.431, 0.224], ["Ge", "4a", 0, 0.215, 0.652], ["Br", "4a", 0, 0.0647, 0.6291], ["Br", "4a", 0, 0.2756, 0.0177], ["Br", "4a", 0, 0.3042, 0.2834], ["Br", "4a", 0, 0.3475, 0.6782], ["Br", "4a", 0, 0.4946, 0.3746]]}}, "values": {"formation_energy_eV_per_atom": -1.467, "energy_above_hull_meV_per_atom": 26, "cohesive_energy_eV_per_atom": 3.11, "band_gap_eV": 2.69, "gap_is_direct": false, "least_direct_gap_eV": 2.95, "density_g_per_cm3": 3.81, "volume_Å3_per_atom": 31.49, "magnetic_order": "none", "dimensions_of_bonding": 3, "is_polar": true, "nearest_neighbours_Å": {"Li–Br": 2.44, "Ge–Br": 2.6, "Rb–Br": 3.3}, "neighbours": {"Rb1": "8 Br at 3.31 to 3.81 Å", "Rb2": "8 Br at 3.30 to 3.64 Å", "Li": "4 Br (1 at 2.44, 2 at 2.51 and 1 at 2.72 Å) [LiBr₄ tetrahedron, uneven bonds, angles 98 to 117°]", "Ge": "6 Br at 2.60 to 3.04 Å [GeBr₆ octahedron, uneven bonds, angles 83 to 98°]", "Br1": "2 Li at 2.51 Å (117° apart), 1 Ge at 3.04 Å and 2 Rb at 3.63 and 3.64 Å", "Br2": "2 Ge at 2.85 Å (98° apart) and 3 Rb (1 at 3.43 and 2 at 3.45 Å)", "Br3": "1 Li at 2.72 Å, 2 Ge at 2.90 Å and 3 Rb (1 at 3.64 and 2 at 3.81 Å)", "Br4": "1 Ge at 2.60 Å and 4 Rb (2 at 3.46 and 2 at 3.48 Å)", "Br5": "1 Li at 2.44 Å and 4 Rb (2 at 3.30 and 2 at 3.31 Å)"}, "shortest_distances_of_other_pairs_Å": {"Li–Ge": 3.72}, "lowest_mixture_of_other_formulas": [{"formula": "Rb3Ge2Br7", "space_group": "P2_1/c", "share_of_atoms": 0.667, "formation_energy_eV_per_atom": -1.329, "structure_is_from": "the Materials Project"}, {"formula": "LiBr", "space_group": "Fm-3m", "share_of_atoms": 0.167, "formation_energy_eV_per_atom": -1.736, "structure_is_from": "the Materials Project"}, {"formula": "Rb2LiBr3", "space_group": "Pnma", "share_of_atoms": 0.167, "formation_energy_eV_per_atom": -1.908, "structure_is_from": "Alexandria"}], "energy_above_that_mixture_meV_per_atom": 26}, "notes_on_the_results": {"notes": ["Through its 4 Br, Li shares edges with 2 Ge, and corners with 2 Li (Li–Br–Li 117°). Through its 6 Br, Ge shares edges with 2 Li and 2 Ge. That count leaves out Rb.", "No moments survive from a start with parallel spins.", "The band gap is indirect, from a point near k = (0.29, 0.98, 0) to the zone-boundary point k = (0, 1, 0). The least direct gap lies at the zone-boundary point k = (0, 1, 0). Here k is in the reciprocal axes of the conventional cell."], "on_the_method": {"known_error": "On compounds with a large volume per atom in our tests, it missed measured formation enthalpies by 0.06 eV per atom and volumes by 1.7% on average. Its competing phases and elements may have used any of our builds. Put on one zero, their energies agreed within 0.13 meV per atom in nine of ten, but about one magnetic run in fifty ended in another state."}}, "run_times": {"relaxation_and_ground_state": ["The learned potential PET-MAD, first guess at the structure, which DFT may not use (18 atoms): 9 s on 4 vCPUs (AMD EPYC).", "r²SCAN+rVV10 single point (18 atoms, 20 k-points, spin-polarised): 27 s on 4 vCPUs (Intel Xeon).", "r²SCAN+rVV10 single point (18 atoms, 80 k-points): 11 s on 16 vCPUs (AMD EPYC).", "r²SCAN+rVV10 relaxation (18 atoms, 20 k-points, 7 steps): 17 s on 16 vCPUs (AMD EPYC).", "r²SCAN+rVV10 single point with band energies, 3 runs (18 atoms, 20 k-points): from 10 s (bands at 14 k-points) to 23 s (bands at 55 k-points) on 16 vCPUs (Intel Xeon), summing to 48 s.", "Together these used 23 vCPU-minutes."]}}